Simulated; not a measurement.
{"subject": "A step of wet etching: the Si–O bond of Si(OSiH₃)₃–OH, attacked in water by NH₂O⁻, with 3 further water molecules", "context": "The cluster is a free molecule that stands for one site of SiO₂, with no lattice to hold it. The etchant is met in alkalis with hydroxylamine. Clusters and etchants are crossed systematically, so this needn't be a workable etch, and one step's rate isn't a film's etch rate.", "cluster_smiles": "[SiH3]O[Si:1](O[SiH3])(O[SiH3])[OH:2]", "etchant_smiles": "[O-:3]N", "numbered_atoms": "1 is the centre, 2 leaves it, and 3 or an atom like it attacks. Protons on N, O, S and halogens are free to move, so the names are of the starting forms.", "total_charge": -1, "method": {"search": "A learned potential (OrbMol-v2), with a correction for the solvent that we fitted to DFT, searched at random for the complexes, intermediates and saddles, with protons passing directly or by way of the other molecules. It kept only paths on which the named etchant breaks the named bond, though a water may bind the centre too, and which leave the cluster's other bonds whole. So an attack by another of the molecules, on another bond or on a capping group may be faster. Most of that search ran on a quicker network that we taught to copy the potential, which then refined the lowest. All structures are closed shells, so no path by way of radicals, or of the solid's own electrons and holes, was searched.", "structures_and_vibrations": "B3LYP-D4 in PySCF, in a C-PCM continuum of water with SMD's radii (but at least 2 Å for metals), then converged the lowest candidates, followed each saddle downhill to both its ends by relaxations in short steps, and gave the vibrations, by differences of its forces. Its basis is def2-SVP on H to F, and def2-TZVP on heavier atoms without the main groups' f functions, with diffuse functions on N, chalcogens and halogens. Every structure, vibration and energy here is from DFT or beyond. ", "energies": "Final energies are single points by PySCF, in the def2-TZVPD basis with density fitting, in SMD's continuum of water at 25 °C, with SMD18's radii for Br and I and at least 2 Å for each metal. Elements past Kr have def2's scalar-relativistic core potentials, and there is no other relativity, no spin–orbit coupling and no counterpoise correction. The second continuum is C-PCM, with 1.2 times the van der Waals radii (1.32 Å for H, and at least 2.4 Å for metals) and no surface tensions. The values in a vacuum are on the same structures. There most ions with two or more negative charges don't bind their last electrons, which only the basis holds in. CCSD(T) is a composite estimate of its basis limit in a vacuum, with ωB97M-V's solvation energy added: Hartree–Fock in quadruple zeta, MP2's correlation extrapolated from triple and quadruple zeta (both by PySCF), and Psi4's DLPNO-CCSD(T) less its local MP2 in triple zeta, with its normal cut-offs, but for a tight one on pairs and looser ones on triples. The bases are jun-cc-pV(n+d)Z for H, B to F and Al to Cl, cc-pwCVnZ for the d block, and aug-cc-pwCVnZ less its highest diffuse shell for the heavier p block, with core potentials from Cu on. The d block's outer cores and the heavier p block's d shells are correlated, and other cores are frozen. On 14 small reactions of ours, the local approximation was 0.014 eV (0.6% of their mean size) from canonical CCSD(T) on average, and at most 0.04 eV (3%), and bound every complex a little too weakly.", "charges_and_bond_orders": "Charges, Wiberg's bond orders (both in intrinsic atomic orbitals) and frontier levels are ωB97M-V's in SMD. Atoms are numbered by their lines in that point's own structure, and angles are in degrees.", "free_energies": "A free energy adds to each method's energy the zero-point and thermal terms of a rigid rotor and harmonic oscillator, with Grimme's free-rotor entropy for soft modes, at 1 mol/L. Each state is the lowest arrangement that was found for it, with no symmetry number or entropy of conformers, so values are for one bond. Changes of conformer and of hydrogen bonds, the moves of protons away from an intermediate's centre or within the reactants' and products' complexes, and a metal's uptake of water are all taken to be fast.", "barriers_and_rates": "The barrier is the largest rise in free energy along the path, from the separate reactants, their complex, or any intermediate that is reached before that rise's top. B3LYP-D4, with estimated thermal terms, judges which minima off the path are so reached. But where such a minimum seemed deep enough to raise the barrier, and its way in lay within about 30 kJ/mol of that top, ωB97M-V at 25 °C settles it for all methods. Every method's barrier is along the path that is lowest by ωB97M-V, which needn't be its own lowest. Rates are Eyring's, with no tunnelling or recrossing. The continuum is that of pure water at 25 °C at every temperature, which is a rough stand-in for a hot or concentrated bath, and its own entropy is counted in the energy. Bringing molecules together costs a gas's entropy here, so a barrier from the separate reactants probably grows too fast with temperature, by roughly 15 kJ/mol in 100 K, and these rates give no reliable activation energy."}, "known_errors": "These calculations missed their check against measurements, in every method. On 31 measured rates of molecules in water, ωB97M-V's barriers are 13 kJ/mol (17%) off on average, which is over a hundredfold in rate. It orders 49 of 53 clearly different pairs of molecules' rates rightly, but its differences are about as far off as the measured ones are large. Against 19 etch rates of Si, Ge and their compounds, each taken as one site's barrier, it's 27 kJ/mol (30%) off, and orders only 16 of 21 clear pairs rightly, so it doesn't predict selectivities. Its 22 activation energies are 30 kJ/mol (51%) too low on average. No molecule tested an oxidation, fluoride's attack on Si, or any bond of Si or Ge but Si–O, and nothing tested HfO₂, ZrO₂, a low-k film or any III–V compound but AlN. For Si–O bonds, ωB97M-V's barriers are 13 kJ/mol (19%) too high on average for four methylsiloxanes with H₃O⁺ and OH⁻, but 30 (30%) too low against six etch rates of silica. In our own tests, three new searches in place of the one, with an earlier and less thorough way of following them up, moved 102 barriers by 4 kJ/mol (6%) on average, 13 of them by over 10, and by at most 26. Converging and vibrating the structures again in a triple-zeta basis on every atom moved 21 smaller cases' barriers by 1.2 kJ/mol (1.4%) on average, and by at most 4. The forces leave out the grid's response. Adding it, on a finer grid, moved 34 structures' free energies by 0.3 kJ/mol on average (0.4% of a typical barrier), and by at most 3.", "separate_reactants": {"about": "The zero of every level is the cluster alone at 1 mol/L, and the etchant together with its waters at 1 mol/L, each in the continuum. The etchant's waters are arranged as in a further search, for forms with fewer hydrogen bonds, whose softer vibrations lower the free energy. ", "cluster": {"centre": "Si2", "centre's_charge": 1.96, "centre's_neighbours": [{"atoms": "Si2–O1", "group": "OH, which leaves", "length_ang": 1.63, "bond_order": 0.76, "charge": -0.91, "hydrogen_bonds_accepted": 0}, {"atoms": "Si2–O3", "group": "O(Si)", "length_ang": 1.622, "bond_order": 0.72, "charge": -1.02, "hydrogen_bonds_accepted": 0, "angle_from_the_leaving_atom": 111}, {"atoms": "Si2–O5", "group": "O(Si)", "length_ang": 1.616, "bond_order": 0.73, "charge": -1.02, "hydrogen_bonds_accepted": 0, "angle_from_the_leaving_atom": 106}, {"atoms": "Si2–O7", "group": "O(Si)", "length_ang": 1.622, "bond_order": 0.72, "charge": -1.02, "hydrogen_bonds_accepted": 0, "angle_from_the_leaving_atom": 111}], "highest_filled_eV": -11.045, "lowest_empty_eV": 0.694}, "etchant_with_its_waters": {"molecules": "H₂NO⁻ + 3 H₂O", "highest_filled_eV": -8.154, "imaginary_modes_counted_as_real_per_cm": ["20i"]}}, "mechanism": "associative: the centre takes a new group, and the bond breaks afterwards", "lowest_path_found": [{"point": "the reactants' complex", "molecules": "Si₄H₉O₄⁻ + H₃NO + 3 H₂O", "free_energy_at_25_C_kJ_per_mol": {"ωB97M-V": -22.9, "PBE0-D3(BJ)": -23.6, "r²SCAN-D4": -23.7, "LC-ωPBE-D3(BJ)": -20.6, "ωB97M-V in C-PCM": -24.9}, "energy_without_thermal_terms_by_ωB97M-V_kJ_per_mol": -97.5, "centre": "Si3", "centre's_charge": 1.88, "centre's_neighbours": [{"atoms": "Si3–O8", "group": "O, which leaves", "length_ang": 1.579, "bond_order": 0.96, "charge": -1.03, "hydrogen_bonds_accepted": 3}, {"atoms": "Si3–O2", "group": "O(Si)", "length_ang": 1.643, "bond_order": 0.69, "charge": -1.02, "hydrogen_bonds_accepted": 0, "angle_from_the_leaving_atom": 113}, {"atoms": "Si3–O4", "group": "O(Si)", "length_ang": 1.656, "bond_order": 0.66, "charge": -1.01, "hydrogen_bonds_accepted": 1, "angle_from_the_leaving_atom": 112}, {"atoms": "Si3–O6", "group": "O(Si)", "length_ang": 1.643, "bond_order": 0.69, "charge": -1.02, "hydrogen_bonds_accepted": 0, "angle_from_the_leaving_atom": 113}], "imaginary_modes_counted_as_real_per_cm": ["9i"]}, {"point": "saddle 1", "what": "Between the two ends of its descents, Si3–O9 forms and H23 moves from N10 to O8.", "unstable_mode_per_cm": "117i", "that_mode_mostly_changes": ["Si3–O9"], "free_energy_at_25_C_kJ_per_mol": {"ωB97M-V": 19.8, "PBE0-D3(BJ)": 25.7, "r²SCAN-D4": 16.5, "LC-ωPBE-D3(BJ)": 26.8, "ωB97M-V in C-PCM": 21.4}, "energy_without_thermal_terms_by_ωB97M-V_kJ_per_mol": -67.2, "centre": "Si3", "centre's_charge": 1.88, "centre's_neighbours": [{"atoms": "Si3–O8", "group": "OH, which leaves", "length_ang": 1.636, "bond_order": 0.78, "charge": -0.92, "hydrogen_bonds_accepted": 1}, {"atoms": "Si3–O2", "group": "O(Si)", "length_ang": 1.674, "bond_order": 0.64, "charge": -1.02, "hydrogen_bonds_accepted": 0, "angle_from_the_leaving_atom": 100}, {"atoms": "Si3–O4", "group": "O(Si)", "length_ang": 1.642, "bond_order": 0.69, "charge": -1.01, "hydrogen_bonds_accepted": 0, "angle_from_the_leaving_atom": 119}, {"atoms": "Si3–O6", "group": "O(Si)", "length_ang": 1.64, "bond_order": 0.7, "charge": -1.01, "hydrogen_bonds_accepted": 0, "angle_from_the_leaving_atom": 118}, {"atoms": "Si3–O9", "group": "O(N)", "length_ang": 2.405, "bond_order": 0.18, "charge": -0.63, "hydrogen_bonds_accepted": 2, "angle_from_the_leaving_atom": 79}], "other_changing_bonds": [{"atoms": "O8–H23", "length_ang": 1.023, "bond_order": 0.66}, {"atoms": "N10–H23", "length_ang": 1.617, "bond_order": 0.18}], "other_imaginary_modes_counted_as_real_per_cm": ["48i"]}, {"point": "intermediate 1", "what": "an adduct", "molecules": "Si₄H₁₂NO₅⁻ + 3 H₂O", "free_energy_at_25_C_kJ_per_mol": {"ωB97M-V": -4.4, "PBE0-D3(BJ)": 7.0, "r²SCAN-D4": -0.8, "LC-ωPBE-D3(BJ)": 1.6, "ωB97M-V in C-PCM": -2.8}, "energy_without_thermal_terms_by_ωB97M-V_kJ_per_mol": -95.0, "centre": "Si3", "centre's_charge": 1.84, "centre's_neighbours": [{"atoms": "Si3–O8", "group": "OH, which leaves", "length_ang": 1.684, "bond_order": 0.7, "charge": -0.9, "hydrogen_bonds_accepted": 0}, {"atoms": "Si3–O2", "group": "O(Si)", "length_ang": 1.675, "bond_order": 0.66, "charge": -1.02, "hydrogen_bonds_accepted": 0, "angle_from_the_leaving_atom": 122}, {"atoms": "Si3–O4", "group": "O(Si)", "length_ang": 1.691, "bond_order": 0.63, "charge": -1.0, "hydrogen_bonds_accepted": 1, "angle_from_the_leaving_atom": 120}, {"atoms": "Si3–O6", "group": "O(Si)", "length_ang": 1.764, "bond_order": 0.52, "charge": -1.02, "hydrogen_bonds_accepted": 0, "angle_from_the_leaving_atom": 89}, {"atoms": "Si3–O9", "group": "O(N)", "length_ang": 1.799, "bond_order": 0.51, "charge": -0.62, "hydrogen_bonds_accepted": 1, "angle_from_the_leaving_atom": 92}]}, {"point": "saddle 2", "what": "Between the two ends of its descents, Si3–O8 breaks.", "unstable_mode_per_cm": "134i", "that_mode_mostly_changes": ["Si3–O8"], "free_energy_at_25_C_kJ_per_mol": {"ωB97M-V": 60.4, "PBE0-D3(BJ)": 75.1, "r²SCAN-D4": 63.4, "LC-ωPBE-D3(BJ)": 70.9, "ωB97M-V in C-PCM": 62.3}, "energy_without_thermal_terms_by_ωB97M-V_kJ_per_mol": -25.7, "centre": "Si3", "centre's_charge": 1.9, "centre's_neighbours": [{"atoms": "Si3–O8", "group": "OH, which leaves", "length_ang": 2.494, "bond_order": 0.15, "charge": -0.91, "hydrogen_bonds_accepted": 2}, {"atoms": "Si3–O2", "group": "O(Si)", "length_ang": 1.622, "bond_order": 0.71, "charge": -1.0, "hydrogen_bonds_accepted": 0, "angle_from_the_leaving_atom": 75}, {"atoms": "Si3–O4", "group": "O(Si)", "length_ang": 1.623, "bond_order": 0.74, "charge": -1.0, "hydrogen_bonds_accepted": 0, "angle_from_the_leaving_atom": 83}, {"atoms": "Si3–O6", "group": "O(Si)", "length_ang": 1.627, "bond_order": 0.73, "charge": -1.0, "hydrogen_bonds_accepted": 0, "angle_from_the_leaving_atom": 80}, {"atoms": "Si3–O9", "group": "O(N)", "length_ang": 1.694, "bond_order": 0.62, "charge": -0.67, "hydrogen_bonds_accepted": 0, "angle_from_the_leaving_atom": 177}]}, {"point": "the products' complex", "molecules": "Si₄H₁₁NO₄ + OH⁻ + 3 H₂O", "free_energy_at_25_C_kJ_per_mol": {"ωB97M-V": 43.6, "PBE0-D3(BJ)": 46.5, "r²SCAN-D4": 43.9, "LC-ωPBE-D3(BJ)": 50.6, "ωB97M-V in C-PCM": 45.3}, "energy_without_thermal_terms_by_ωB97M-V_kJ_per_mol": -32.6, "centre": "Si3", "centre's_charge": 1.94, "centre's_neighbours": [{"atoms": "Si3–O8", "group": "OH₂, which leaves", "length_ang": 3.841, "bond_order": 0, "charge": -0.89, "hydrogen_bonds_accepted": 0}, {"atoms": "Si3–O2", "group": "O(Si)", "length_ang": 1.625, "bond_order": 0.72, "charge": -1.0, "hydrogen_bonds_accepted": 1}, {"atoms": "Si3–O4", "group": "O(Si)", "length_ang": 1.617, "bond_order": 0.74, "charge": -1.01, "hydrogen_bonds_accepted": 0}, {"atoms": "Si3–O6", "group": "O(Si)", "length_ang": 1.604, "bond_order": 0.76, "charge": -1.0, "hydrogen_bonds_accepted": 0}, {"atoms": "Si3–O9", "group": "O(N)", "length_ang": 1.653, "bond_order": 0.67, "charge": -0.65, "hydrogen_bonds_accepted": 1}]}], "barrier": {"at_25_C_kJ_per_mol": {"ωB97M-V": 83.3, "PBE0-D3(BJ)": 98.7, "r²SCAN-D4": 87.0, "LC-ωPBE-D3(BJ)": 91.6, "ωB97M-V in C-PCM": 87.2}, "range_over_the_methods_kJ_per_mol": 15.4, "that_range_as_percent_of_ωB97M-V's_barrier": 18, "by_ωB97M-V_it_runs": "from the reactants' complex to saddle 2", "its_parts_by_ωB97M-V_kJ_per_mol": {"energy_in_a_vacuum": 64.6, "the_continuum": 7.2, "zero_point_energy": -1.2, "thermal_enthalpy": -5.4, "minus_T_times_entropy": 18.1}, "the_same_rise_by_the_structures'_B3LYP-D4_kJ_per_mol": 105.0}, "rates": [{"celsius": 25, "barrier_by_ωB97M-V_kJ_per_mol": 83.3, "log10_of_the_rate_per_second_with_1_mol_per_L_of_etchant": {"ωB97M-V": -1.8, "PBE0-D3(BJ)": -4.5, "r²SCAN-D4": -2.5, "LC-ωPBE-D3(BJ)": -3.2, "ωB97M-V in C-PCM": -2.5}, "log10_of_the_dilute_rate_constant_from_the_separate_reactants_by_ωB97M-V_L_per_mol_s": 2.2}, {"celsius": 80, "barrier_by_ωB97M-V_kJ_per_mol": 85.3, "log10_of_the_rate_per_second_with_1_mol_per_L_of_etchant": {"ωB97M-V": 0.2, "PBE0-D3(BJ)": -2.0, "r²SCAN-D4": -0.3, "LC-ωPBE-D3(BJ)": -1.0, "ωB97M-V in C-PCM": -0.3}}], "net_reaction": {"about": "That bond's reaction with the neutral reagent, between separate molecules in the continuum with no explicit water, each at 1 mol/L but for water, which is pure. Against eight measured equilibria, ωB97M-V's net reactions are 28 kJ/mol (109%) too favourable for the four in which HF replaces a borate's OH, and 6 (47%) off on average for the rest.", "smiles": "NO + O[Si](O[SiH3])(O[SiH3])O[SiH3] >> NO[Si](O[SiH3])(O[SiH3])O[SiH3] + O", "free_energy_at_25_C_kJ_per_mol": {"ωB97M-V": 11.5, "PBE0-D3(BJ)": 14.6, "r²SCAN-D4": 11.8, "LC-ωPBE-D3(BJ)": 14.0, "CCSD(T)": 11.0, "ωB97M-V in C-PCM": 15.2}, "energy_without_thermal_terms_by_ωB97M-V_kJ_per_mol": -5.7}, "other_saddles_or_held_points": {"about": "These are the structures' own B3LYP-D4 energies, with no thermal terms, above the reactants' complex. None is on the paths above.", "list": [{"between": ["an adduct", "a side reaction's product"], "is_a_saddle": true, "energy_kJ_per_mol": 105.1, "changing_bonds_ang": ["Si–N 2.56", "O–H 1.04", "O–H 1.29", "O–H 1.49", "O–H 1.15"]}, {"between": ["the products' complex", "an adduct"], "is_a_saddle": true, "energy_kJ_per_mol": 116.8, "changing_bonds_ang": ["Si–O 2.31"]}]}, "starts_in_the_search": 8037, "series": ["Si–OH, with OH or OSiH₃ on the centre, in which what changes is the number of OSiH₃ groups on the centre", "Si(OSiH₃)₃–OH with each etchant"], "structures_ang": {"the separate cluster": ["O -2.136 1.673 -0.412", "Si -0.853 0.694 -0.181", "O -0.679 -0.334 -1.424", "Si -0.400 -1.881 -1.924", "O -1.164 -0.119 1.180", "Si -0.639 -0.753 2.608", "O 0.509 1.562 -0.025", "Si 2.131 1.660 -0.311", "H -2.162 2.243 -1.194", "H -0.120 -2.741 -0.749", "H 0.766 -1.879 -2.837", "H -1.598 -2.378 -2.639", "H -0.802 -2.225 2.562", "H 0.788 -0.408 2.813", "H -1.459 -0.191 3.706", "H 2.403 2.894 -1.083", "H 2.575 0.473 -1.080", "H 2.839 1.712 0.989"], "the reactants' complex": ["Si -0.254 0.581 2.812", "O -0.614 0.815 1.229", "Si -0.613 0.149 -0.274", "O -0.516 -1.490 -0.053", "Si -1.556 -2.756 0.164", "O -2.107 0.436 -0.894", "Si -3.526 1.194 -0.548", "O 0.557 0.688 -1.186", "O 2.628 1.685 0.076", "N 3.196 0.614 0.828", "O 2.336 -2.007 0.328", "O 2.125 -1.104 -2.455", "O -0.018 2.621 -2.939", "H -1.277 1.268 3.635", "H -0.251 -0.868 3.131", "H 1.082 1.150 3.117", "H -2.592 -2.402 1.165", "H -0.759 -3.906 0.646", "H -2.214 -3.102 -1.119", "H -4.464 0.934 -1.664", "H -3.310 2.656 -0.410", "H -4.098 0.666 0.716", "H 1.840 1.285 -0.405", "H 4.200 0.634 0.626", "H 3.105 0.877 1.815", "H 1.365 -1.949 0.266", "H 2.621 -1.070 0.520", "H 2.388 -1.610 -1.663", "H 1.515 -0.423 -2.064", "H 0.177 1.894 -2.283", "H -0.966 2.541 -3.117"], "saddle 1": ["Si -1.552 0.960 -3.547", "O -0.681 1.254 -2.193", "Si -0.034 0.349 -0.943", "O -1.020 0.798 0.291", "Si -2.220 1.904 0.487", "O -0.312 -1.171 -1.494", "Si -0.204 -2.689 -0.856", "O 1.505 0.903 -0.960", "O 0.927 -0.910 0.867", "N 2.337 -0.904 0.656", "O 1.698 2.943 1.060", "O 0.855 0.919 2.797", "O 0.484 -2.522 2.911", "H -1.926 2.266 -4.143", "H -0.761 0.187 -4.539", "H -2.792 0.201 -3.238", "H -2.651 1.838 1.903", "H -3.376 1.593 -0.391", "H -1.739 3.274 0.185", "H -0.779 -3.565 -1.914", "H 1.188 -3.149 -0.640", "H -1.036 -2.868 0.353", "H 2.111 0.300 -0.399", "H 2.797 -0.765 1.562", "H 2.615 -1.839 0.337", "H 1.684 2.390 0.254", "H 1.390 2.316 1.754", "H -0.051 1.048 3.113", "H 0.779 0.238 2.061", "H 0.614 -1.939 2.101", "H 0.150 -3.361 2.563"], "intermediate 1": ["Si -2.776 0.590 -1.416", "O -1.754 -0.362 -0.552", "Si -0.408 0.015 0.371", "O 1.068 0.200 -0.432", "Si 1.873 1.599 -0.784", "O -0.718 1.744 0.216", "Si -1.154 2.944 1.225", "O -0.490 0.167 2.046", "O -0.152 -1.763 0.479", "N 1.072 -2.186 1.080", "O 1.644 -1.799 -2.351", "O 2.612 -0.380 2.571", "O -0.633 -3.323 -1.613", "H -3.728 -0.326 -2.096", "H -2.067 1.376 -2.455", "H -3.562 1.512 -0.559", "H 2.085 2.450 0.410", "H 3.204 1.172 -1.288", "H 1.214 2.385 -1.853", "H -0.098 3.264 2.223", "H -1.390 4.166 0.411", "H -2.408 2.644 1.966", "H 1.474 -1.115 -1.670", "H 1.681 -2.483 0.309", "H -0.400 -0.668 2.525", "H 0.882 -2.408 -2.247", "H 2.030 0.379 2.727", "H 0.839 -3.041 1.593", "H 2.039 -1.012 2.052", "H -0.549 -2.726 -0.816", "H -1.428 -3.015 -2.071"], "saddle 2": ["Si -2.504 -1.245 0.488", "O -1.006 -0.656 0.199", "Si 0.587 -0.788 0.472", "O 1.094 -0.411 1.967", "Si 1.109 0.898 2.973", "O 1.591 -0.406 -0.749", "Si 2.567 0.809 -1.269", "O 0.166 1.667 0.340", "O 0.799 -2.467 0.549", "N 0.435 -3.082 -0.703", "O -2.152 2.386 1.263", "O -0.966 1.334 -2.026", "O -0.756 -1.406 -2.822", "H -3.466 -0.509 -0.364", "H -2.570 -2.692 0.164", "H -2.862 -1.058 1.915", "H 1.678 0.381 4.246", "H -0.249 1.407 3.259", "H 1.999 1.978 2.494", "H 1.875 1.728 -2.199", "H 3.139 1.572 -0.135", "H 3.679 0.157 -2.006", "H 0.818 2.377 0.409", "H 1.290 -3.536 -1.037", "H -0.202 -3.842 -0.446", "H -2.726 2.344 0.485", "H -1.232 2.107 0.918", "H -0.483 1.879 -2.663", "H -0.497 1.490 -1.139", "H -0.356 -1.935 -2.094", "H -0.797 -0.482 -2.489"], "the products' complex": ["Si 1.385 -2.539 -0.252", "O 1.208 -0.935 0.131", "Si 0.989 0.512 -0.575", "O 1.846 0.578 -1.943", "Si 1.748 0.427 -3.586", "O 1.444 1.665 0.443", "Si 1.205 2.983 1.403", "O 0.462 -0.727 3.023", "O -0.615 0.769 -0.882", "N -1.111 -0.297 -1.739", "O -2.086 -0.478 2.475", "O -2.634 -1.831 0.334", "O -2.370 1.769 1.129", "H 2.380 -3.111 0.681", "H 0.085 -3.227 -0.084", "H 1.854 -2.669 -1.650", "H 1.601 -0.998 -3.957", "H 0.596 1.204 -4.097", "H 3.007 0.966 -4.148", "H 0.625 2.559 2.696", "H 2.524 3.617 1.625", "H 0.295 3.934 0.724", "H 0.860 -0.756 2.137", "H -1.678 0.193 -2.436", "H -1.759 -0.822 -1.130", "H -0.532 -0.638 2.842", "H -2.690 -0.666 3.207", "H -2.425 -1.333 1.203", "H -2.090 -2.631 0.367", "H -1.816 1.540 0.359", "H -2.309 0.941 1.702"]}, "run_times": ["search by a learned potential (OrbMol-v2) plus a model of solvation (31 atoms): 593 s on 32 vCPUs (AMD EPYC).", "convergence of saddles, with the descents to their ends, by B3LYP-D4 in C-PCM water, in PySCF, 4 runs (31 atoms): 691 to 1,404 s each on 16 vCPUs (AMD EPYC).", "relaxation of the lowest candidates by B3LYP-D4 in C-PCM water, in PySCF, 3 runs (31 atoms): 497 to 720 s each on 16 vCPUs (AMD EPYC, Intel Xeon).", "vibrations by B3LYP-D4 in C-PCM water, in PySCF, 5 runs (31 atoms): 859 to 1,137 s each on 32 vCPUs (AMD EPYC, Intel Xeon).", "search by a learned potential (OrbMol-v2) plus a model of solvation, 3 runs (13 to 20 atoms): 213 to 315 s each on 16 vCPUs (AMD EPYC).", "relaxation of the lowest candidates by B3LYP-D4 in C-PCM water, in PySCF, 2 runs (18 to 20 atoms): 252 to 395 s each on 8 vCPUs (AMD EPYC).", "vibrations by B3LYP-D4 in C-PCM water, in PySCF, 2 runs (18 to 20 atoms): 315 to 373 s each on 16 vCPUs (AMD EPYC, Intel Xeon).", "relaxation of the lowest candidates by B3LYP-D4 in C-PCM water, in PySCF, 3 runs (3 to 13 atoms): 17 to 147 s each on 4 vCPUs (AMD EPYC).", "vibrations by B3LYP-D4 in C-PCM water, in PySCF, 3 runs (3 to 13 atoms): 7 to 181 s each on 4 vCPUs (AMD EPYC).", "search by a learned potential (OrbMol-v2) plus a model of solvation, 2 runs (3 to 5 atoms): 10 to 72 s each on 4 vCPUs (AMD EPYC).", "def2-TZVPD single points in PySCF, in four functionals in SMD water, and in ωB97M-V also in C-PCM and a vacuum, 5 runs (31 atoms): 808 to 1,006 s each on 8 vCPUs (AMD EPYC).", "def2-TZVPD single points in PySCF, in four functionals in SMD water, and in ωB97M-V also in C-PCM and a vacuum, 5 runs (3 to 20 atoms): 18 to 467 s each on 4 vCPUs (AMD EPYC, Intel Xeon)."]}